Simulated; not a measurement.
{"formula": "V4SiC2As", "space_group": "P-6m2", "property": "relaxed structure and formation energy", "method": {"name": "r²SCAN", "program": "dft", "known_error": "On alloys and other crystals with few anions or none in our tests, it missed measured formation enthalpies by 0.05 eV per atom and volumes by 1.5% on average. Its competing phases and elements may have used any of our builds. Put on one zero, their energies agreed within 0.13 meV per atom in nine of ten, but about one magnetic run in fifty ended in another state."}, "notes": ["A learned potential took the relaxation's first steps, and DFT finished it. No distortion of lower symmetry was looked for, except any that an order of spins or orbitals brings, so the crystal may be unstable against one.", "The hull is built from a list of measured and predicted phases of these elements, in the same method. Most of those were relaxed by a learned potential and then loosely by DFT, which in a few left the potential's cell as it was.", "In our tests the cohesive energies of 22 transition metals missed by 0.4 eV per atom on average, and a compound carries its elements' errors in proportion.", "The states at the Fermi level are averaged over about 0.1 eV.", "A label such as V1 counts that element's sites, in the structure's order.", "Our list of phases has no other structure of this formula, so none was compared."], "structure": {"cell": {"a": 3.035, "c": 11.542}, "sites": [["V", "2g", 0, 0, 0.3429], ["V", "2h", "1/3", "2/3", 0.1582], ["Si", "1a", 0, 0, 0], ["C", "2i", "2/3", "1/3", 0.2506], ["As", "1d", "1/3", "2/3", 0.5]], "relaxed_in": "r²SCAN", "before_relaxation": {"source": "a calculated one from the Open Quantum Materials Database", "space_group": "P-6m2", "cell": {"a": 3.024, "c": 11.737}, "sites": [["V", "2g", 0, 0, 0.3414], ["V", "2h", "1/3", "2/3", 0.1582], ["Si", "1a", 0, 0, 0], ["C", "2i", "2/3", "1/3", 0.2502], ["As", "1d", "1/3", "2/3", 0.5]]}}, "values": {"formation_energy_eV_per_atom": -0.582, "energy_above_hull_meV_per_atom": 54, "cohesive_energy_eV_per_atom": 5.76, "band_gap_eV": 0.0, "states_at_fermi_level_per_eV_per_atom": 0.63, "unenhanced_sommerfeld_coefficient_mJ_per_K2_per_mol_of_atoms": 1.49, "density_g_per_cm3": 5.96, "volume_Å3_per_atom": 11.51, "magnetic_order": "none", "dimensions_of_bonding": 3, "is_polar": false, "nearest_neighbours_Å": {"V–C": 2.05, "V–As": 2.52, "V–Si": 2.53}, "neighbours": {"V1": "3 C at 2.05 Å, 3 As at 2.52 Å and 9 V (3 at 2.76 and 6 at 3.04 Å) [VC₃As₃ octahedron, angles 74 to 95°]", "V2": "3 C at 2.05 Å, 3 Si at 2.53 Å and 9 V (3 at 2.76 and 6 at 3.04 Å)", "Si": "6 V at 2.53 Å [trigonal prism]", "C": "6 V at 2.05 Å", "As": "6 V at 2.52 Å"}, "shortest_distances_of_other_pairs_Å": {"Si–Si": 3.04}, "lowest_mixture_of_other_formulas": [{"formula": "V6C5", "space_group": "P3_112", "share_of_atoms": 0.43, "formation_energy_eV_per_atom": -0.662, "structure_is_from": "the Materials Project"}, {"formula": "VAs", "space_group": "Cmcm", "share_of_atoms": 0.25, "formation_energy_eV_per_atom": -0.658, "structure_is_from": "the Materials Project"}, {"formula": "V10Si6C", "space_group": "P-31m", "share_of_atoms": 0.239, "formation_energy_eV_per_atom": -0.683, "structure_is_by_analogy": true}, {"formula": "SiC", "space_group": "P6_3mc", "share_of_atoms": 0.081, "formation_energy_eV_per_atom": -0.3, "structure_is_from": "the Materials Project"}], "energy_above_that_mixture_meV_per_atom": 54}, "notes_on_the_results": {"notes": ["Through its 3 C and 3 As, V1 shares a face with 1 V, edges with 9 V, and corners with 9 V (V–C/As–V 139 to 180°). Through its 3 C, V2 shares edges with 3 V, and corners with 9 V (V–C–V 95 to 180°). That count leaves out Si.", "The formation energy is relative to bcc V, diamond Si, graphite and black As (not its usual form).", "No lower state came from starting with parallel or opposed spins."]}, "run_times": {"relaxation_and_ground_state": ["The learned potential PET-OMat, first guess at the structure, which DFT may not use (8 atoms): 10 s on 4 vCPUs (AMD EPYC).", "r²SCAN single point, 10 runs (8 atoms): from 8 s (432 k-points, light settings) to 19 s (432 k-points, spin-polarised, light settings) on 4 vCPUs (AMD EPYC), summing to 2.2 min.", "r²SCAN single point, 2 runs (16 atoms, spin-polarised, light settings): 11 s (216 k-points) and 13 s (288 k-points) on 16 vCPUs (AMD EPYC).", "r²SCAN relaxation (8 atoms, 576 k-points, 6 steps): 21 s on 4 vCPUs (AMD EPYC).", "r²SCAN single point with band energies (8 atoms, 676 k-points, bands at 216 k-points): 17 s on 4 vCPUs (AMD EPYC).", "Together these used 19 vCPU-minutes."]}}